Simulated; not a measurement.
{"material": "amorphous Sn₄₉Ga₄₀In₁₁ oxide", "nominal_atomic_percent": {"Ga": 14.57, "In": 4.01, "O": 63.57, "Sn": 17.85}, "how_its_cells_were_made": "The learned potential PET-MAD-S 1.6 cooled 6 melts of about 98 atoms (starting temperature 3200 to 3800 K) at 69 to 84 K/ps, with its pressure corrected to DFT's, to 45% of their starting temperature, and then to 300 K in a few ps. VASP, in r²SCAN+rVV10 without spin, then relaxed each glass's atoms and volume at 0 K. Springs kept the hot anions from pairing. So fast a quench leaves more disorder than a real glass has, and the composition may really crystallise or unmix.", "cell": "Number 3 of 6. One cell's values scatter about the glass's.", "atoms_in_the_cell": {"Ga": 14, "In": 4, "O": 61, "Sn": 17}, "structure": {"method": "A learned potential's quench, last relaxed in r²SCAN+rVV10 by our DFT code.", "cubic_cell_side_angstrom": 10.57, "positions_angstrom": {"Ga": [[10.5, 3.22, 1.43], [10.2, 5.47, 5.6], [4.82, 3.53, 5.03], [9.34, 5.78, 0.77], [2.18, 6.75, 5.71], [7.9, 4.28, 6.74], [4.78, 0.89, 3.58], [3.92, 1.77, 7.49], [1.88, 6.06, 1.32], [7.48, 2.17, 4.63], [0.22, 8.09, 9.51], [2.63, 2.98, 9.86], [5.92, 4.24, 9.29], [8.18, 6.71, 8.83]], "In": [[10.01, 7.85, 3.22], [7.78, 1.44, 8.02], [10.25, 0.89, 3.36], [5.12, 1.24, 0.01]], "O": [[1.85, 4.24, 8.53], [4.21, 7.34, 10.04], [9.1, 9.59, 2.21], [1.35, 5.0, 5.07], [9.59, 7.69, 0.34], [5.9, 6.17, 1.87], [6.12, 4.41, 5.99], [3.23, 4.76, 0.11], [4.72, 9.99, 9.87], [7.31, 8.33, 9.58], [0.39, 5.06, 1.42], [5.19, 8.14, 7.08], [3.13, 5.41, 2.55], [1.3, 7.41, 2.51], [8.2, 2.49, 6.21], [0.32, 10.02, 6.75], [7.7, 3.29, 3.15], [9.89, 9.97, 9.65], [0.62, 2.79, 3.11], [6.3, 6.83, 4.47], [0.67, 9.73, 3.86], [4.49, 2.79, 9.03], [9.81, 4.5, 7.08], [8.67, 6.38, 2.43], [3.58, 2.83, 3.54], [8.3, 0.65, 4.09], [5.39, 4.47, 3.44], [2.63, 8.39, 4.9], [1.63, 9.27, 8.89], [5.71, 9.86, 4.45], [0.05, 7.27, 5.41], [4.11, 8.18, 2.33], [8.8, 3.92, 0.77], [6.74, 8.93, 1.51], [0.78, 2.82, 10.39], [3.41, 2.21, 0.88], [3.11, 0.19, 3.72], [2.34, 1.46, 8.61], [5.97, 1.06, 2.13], [9.62, 5.56, 9.49], [7.39, 0.92, 10.33], [3.41, 3.04, 6.16], [3.9, 6.02, 5.27], [9.64, 7.72, 8.06], [2.09, 9.85, 1.07], [7.54, 6.22, 7.17], [5.74, 1.01, 7.6], [4.81, 5.38, 8.18], [7.79, 9.98, 6.94], [7.4, 3.52, 8.48], [3.65, 0.09, 6.54], [1.05, 1.48, 5.35], [2.16, 6.92, 7.49], [6.88, 5.81, 9.96], [5.68, 1.88, 4.87], [9.86, 1.93, 8.35], [8.58, 5.02, 4.95], [8.48, 8.47, 4.6], [5.92, 3.38, 0.59], [1.73, 7.04, 10.24], [9.45, 1.57, 1.56]], "Sn": [[3.09, 8.99, 10.2], [0.63, 0.46, 8.57], [1.91, 3.11, 4.65], [3.0, 5.9, 8.92], [10.45, 3.86, 8.84], [1.99, 10.26, 5.5], [6.01, 7.41, 0.31], [9.33, 8.74, 6.4], [7.35, 9.6, 3.34], [4.21, 3.84, 1.79], [7.62, 2.38, 1.32], [7.31, 5.33, 3.43], [5.62, 6.33, 6.48], [5.69, 9.92, 6.52], [2.41, 9.06, 2.85], [8.38, 9.53, 0.29], [4.57, 6.58, 3.41]]}}, "density": {"method": "The volume that VASP's r²SCAN+rVV10 gave after the learned potential's quench.", "known_error": "It was 4% from the measured density (root mean square) in 45 oxide glasses and dense films.", "g_per_cm3": 6.23}, "thermal_conductivity": {"method": "Calculated by the harmonic theory of Allen and Feldman, in r²SCAN+rVV10 without spin, by our plane-wave PAW DFT code. That relaxed the cell's atoms again at its volume, to 0.003 eV/Å, and found its force constants by perturbation theory, at 500 eV and Γ. They were interpolated to 4×4×4 wavevectors, with the long-ranged forces of the Born charges. A mode's diffusivity sums its couplings to the others by the heat flux, and we gave that sum's delta function a Gaussian's standard deviation of 1.1 meV, which is four spacings of the lower half of the modes. The modes have Bose–Einstein statistics, and the structure is frozen at every temperature. Anharmonicity, the long free paths of sound waves, any electrons' heat and a film's interfaces are left out.", "known_error": "It usually reads low, and it failed its check on films. For about 55 bulk oxide glasses at room temperature, it gave a median 0.8 of the measured value, and 0.65 to 1.1 for eight in ten. About a quarter of those were measured as diffusivities, which we multiplied by our own heat capacities. For 19 oxide and nitride films the median was 0.8 too, but that range was 0.5 to 1.6, and it predicted the changes between one laboratory's films no better than assuming none. In–Zn and In–Ga–Zn oxides read 0.45 to 0.75, and no oxide of Hf or Zr could be checked. Other temperatures are nearly unchecked, and the cold values can be much lower still, as Si₃N₄'s was at 100 K.", "at_300_k_w_per_m_k": 0.819, "along_x_y_and_z_at_300_k_w_per_m_k": [0.865, 0.822, 0.77], "by_temperature_w_per_m_k": {"100 K": 0.439, "150 K": 0.59, "200 K": 0.695, "250 K": 0.768, "300 K": 0.819, "400 K": 0.882, "500 K": 0.917, "600 K": 0.938}}, "dielectric_response": {"method": "Perturbation theory in r²SCAN+rVV10 by our DFT code, on a shifted 2×2×2 mesh, with the ions' part from the harmonic modes at Γ. One soft mode can dominate that part in a cell.", "known_error": "These weren't themselves checked against measurements. In 356 oxide cells both constants were a median 2% above those of a method in VASP, whose static constant erred by about 25% against measured oxides. That one was 1.6 to 1.8 times too high for five of nine films with much La or Zr, and only 0.4 to 0.6 of the four highest measured constants, those of Nb₂O₅, SrTa₂O₆, LaLuO₃ and a bismuth borate.", "electronic_dielectric_constant": 4.13, "static_dielectric_constant": 15.0, "mean_born_charges_e": {"Ga": 3.11, "In": 3.37, "O": -2.06, "Sn": 4.04}}, "run_times": ["r²SCAN+rVV10 relaxation, perturbation theory with a field and Allen–Feldman sums in our DFT code (96 atoms): 602 s on 16 vCPUs (AMD EPYC)."]}